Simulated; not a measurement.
{"what": "the Hf 4f, Al 2p and O 1s XPS lines at a defect", "defect": "a vacancy of O", "place": "0.1 Å into the amorphous Al₂O₃ from interface 1, amorphous HfO₂ under amorphous Al₂O₃", "stack": "amorphous HfO₂ on amorphous Al₂O₃", "model": "The clean cell has 250 atoms and is 11.0 × 11.0 Å in the plane. It repeats 12 Å of amorphous HfO₂ and 11 Å of amorphous Al₂O₃, with no vacuum. The periodic stack has 12 Å of amorphous HfO₂ and 11 Å of amorphous Al₂O₃, with two abrupt interfaces and no hydrogen. Both glasses were melted and quenched together, with walls to keep their cations from mixing, on the learned potential NEP89, and then annealed on the learned potential PET-MAD, while a restraint kept the layers from polarising along the normal. This one was chosen from 8 that r²SCAN relaxed, by their energies, gaps, built-in fields and odd coordinations. r²SCAN aged it by keeping whichever of 210 local disturbances lowered it, and relaxed its atoms and its period at a fixed area. It is one model of many possible local structures.", "method": "XPS binding energies by ΔSCF in VASP 6.6.1, with plane waves to 420 eV and PAW potentials, in the screened hybrid HSE06, the meta-GGA r²SCAN and the GGA PBEsol, each self-consistent. A binding energy is the total energy with one core electron taken from one atom, less the ground state's, with the atoms held. The valence electrons relax about the hole. The hole is spherical and has no spin, and the other core electrons are frozen, so there are no multiplets, spin–orbit splittings, satellites or widths. The structures were relaxed beforehand in our DFT code's HSE06. The runs have the one k-point (¼, ¼, ¼). The electron leaves the cell, and the hole's periodic images are removed by this study's own solution of Komsa and Pasquarello's model, with the layers' calculated optical permittivities. That leaves a lone hole at its nearest interface, with the thick layer on each side going on for ever, and with any layer of under 8.5 Å between them as it is. No layer has free carriers. The defect has the lowest form that a search found near its site, from starts that were built by rule or proposed by learned potentials. It's named as it was built, and its bonds show what it became. Only a few of the added and near atoms have a hole. Most near ones were picked for a bond to an added atom or for the largest change of their potential in our DFT code, so they aren't typical. Each charge has the spin that a search for lower electronic states found in our DFT code, and keeps it with the hole. Of the charges that stayed at the defect, those given are up to three that HSE06 has lowest as the Fermi level crosses the gap of amorphous HfO₂, with the one at its top, and the neutral one of a bare O vacancy. None under −4 was tried, and those over +4 only for some impurities and added protons. The defect's own images are removed by that model too, with static permittivities, and its cell is lined up with the clean stack at the far atoms. The PAW files are Al_GW, Hf_sv_GW and O. VASP's warning from BRMIX comes once, as a charged cell's run starts from neutral atoms' densities, and is harmless there. Where mixing didn't settle, a run went on by direct minimisation, and any error from FEXCP is that first try's.", "known_errors": "Against measurements, this study's HSE06 values (r²SCAN's at metals) were off on average by 0.32 eV (28.4%) in 55 shifts of atoms at interfaces or defects (with the right sign in 50 of the 51 of 0.3 eV or more), 0.33 eV (12.1%) in 16 shifts between layers (with the right sign in 16 of the 16 of 0.3 eV or more) and 0.42 eV (42% of a typical shift of 1 eV) in 38 lines counted from another element's or from a metal's Fermi level. Our marks are 25% with nine right signs in ten for each of the first two groups, and 0.5 eV for the third. By those, the first misses. Without GeO₂'s values, whose miss led us to change Ge's PAW file, the first group was 0.29 eV (26.6%) off, and the first misses. 49 more measured values have no calculated one. A measured peak's assignment to a bonding is itself often inferred, and some were measured on another shell, as Ga's and Ge's 3d. Of the shifts in the first two groups, O's 12 were 0.50 eV (32.1%) off. As a test of the frozen core, HSE06's shifts between gas molecules were set against all-electron ΔSCF in PySCF: Hf 4f was, on average over 3 shifts, 0.29 eV (21%) too large; Al 2p was, on average over 2 shifts, 0.15 eV (12%) off; O 1s was, on average over 15 shifts, 0.02 eV (1%) off. In r²SCAN, a cell of twice the area moved six shifts in three clean stacks by up to 0.04 eV (4% of a shift of 1 eV), and a 4 × 4 mesh of k-points by up to 0.01. A shift between two layers includes this model's interface dipole. Its error can only be judged from the band offsets, which have the functional's own error too. In our DFT code's HSE06 its barrier for electrons from amorphous HfO₂ into amorphous Al₂O₃, as a mean over its interfaces, is 0.35 eV (126%) under the difference of their measured barriers on Si, and has the opposite sign, so which side's band edge is the higher is probably wrong here. Over this study's defects the size checks average 0.02, 0.03 and 0.07 eV at charges 0, ±1 and ±2 (about 9, 3 and 6% of the initial-state changes), though far-reaching forms have none. At ±3 and ±4, where few have one, the correction for the defect's images averages 0.4 eV (25%). No higher charge has one, so those are the least sure. ", "notes": ["With the defect in charge +2, Al131 lies 1.6 Å from its own site in the clean stack; 5 bonds beyond the defect's own atoms have formed or broken, so the changes include a rearrangement of the stack."], "conventions": "A shift is positive where the binding energy is higher, and counts from a layer's mean line in the clean stack: Hf 4f and O 1s from that of the amorphous HfO₂ and Al 2p and O 1s from that of the amorphous Al₂O₃. A mean line is that of the layer's regular inner atoms, with their mean initial state and the mean screening of up to three of them. A shift's initial-state part is that of the core's Kohn–Sham level in the ground state, and its final-state part is the rest, which comes from how the hole is screened. Where both layers have an element, each atom's shift counts from the layer in which it lies. No shift between the two layers is given, since this model's interface dipole is probably far from a real stack's. Each binding energy is calculated as a difference from the same line in a gas, and put on an absolute scale by the measured Al 2p at 79.33 eV in Al(C₅H₇O₂)₃ (as given in Schaaf, Lawrence Berkeley Laboratory preprint LBL-4176, 1975, on an old scale that is probably about 0.2 eV low) and O 1s at 539.9 eV in H₂O (as given in Huang, J. Chem. Theory Comput., 20, 7990, 2024). A shift uses no measured value. The valence edge of amorphous HfO₂ is its bulk's, at the layer's middle in the clean stack, in each functional's own bands, and a crystal's includes spin–orbit coupling. Its distance from this cell's last filled level is our DFT code's, with r²SCAN's for PBEsol. A measurement from the Fermi level is higher by that level's height over the edge. An IAO charge is an atom's charge in our DFT code's intrinsic atomic orbitals, in HSE06, without the hole. Atoms keep their numbers in the clean stack. A depth counts from the plane that divides two layers, which an interface's own atoms can lie on either side of. Interface 1 is amorphous HfO₂ under amorphous Al₂O₃. Interface 2 is amorphous HfO₂ over amorphous Al₂O₃. Added atoms follow the last. A change is an atom's binding energy with the defect, less its own in the clean stack. Places in Å count from the defect's centre, with z across the layers. A size check is what a cell of twice the area, relaxed again, would add to a line's initial-state part, going by the potential at that atom in our DFT code's HSE06. The values don't include it.", "mean_lines_of_the_clean_stack": [{"line": "Hf 4f", "layer": "amorphous HfO₂", "inner_atoms": 21, "of_which_a_hole_counts_in_the_mean": 3, "shift_eV": "the zero", "Hf 4f binding energy from the valence edge of amorphous HfO₂, less that of gaseous HfF₄ from the vacuum, eV": {"HSE06": -11.55, "r²SCAN": -10.76, "PBEsol": -10.48}, "standard_deviation_of_their_initial_state_shifts_in_PBEsol_eV": 0.24, "slope_of_the_layer's_initial_state_shifts_along_z_in_PBEsol_eV_per_nm": 0.04, "part of the line that is screening by the other layers, in the continuum model, eV": 0.04}, {"line": "O 1s", "layer": "amorphous HfO₂", "inner_atoms": 39, "of_which_a_hole_counts_in_the_mean": 3, "shift_eV": "the zero", "O 1s binding energy from the valence edge of amorphous HfO₂, eV": {"HSE06": 527.45, "r²SCAN": 528.19, "PBEsol": 528.61}, "standard_deviation_of_their_initial_state_shifts_in_PBEsol_eV": 0.29, "slope_of_the_layer's_initial_state_shifts_along_z_in_PBEsol_eV_per_nm": 0.04, "part of the line that is screening by the other layers, in the continuum model, eV": 0.04}, {"line": "Al 2p", "layer": "amorphous Al₂O₃", "inner_atoms": 23, "of_which_a_hole_counts_in_the_mean": 3, "shift_eV": "the zero", "Al 2p binding energy on a scale that puts the mean O 1s line of the amorphous Al₂O₃ at 531 eV, eV": {"HSE06": 74.7, "r²SCAN": 74.63, "PBEsol": 74.56}, "standard_deviation_of_their_initial_state_shifts_in_PBEsol_eV": 0.25, "slope_of_the_layer's_initial_state_shifts_along_z_in_PBEsol_eV_per_nm": -0.36, "part of the line that is screening by the other layers, in the continuum model, eV": -0.05}, {"line": "O 1s", "layer": "amorphous Al₂O₃", "inner_atoms": 39, "of_which_a_hole_counts_in_the_mean": 3, "shift_eV": "the zero", "standard_deviation_of_their_initial_state_shifts_in_PBEsol_eV": 0.45, "slope_of_the_layer's_initial_state_shifts_along_z_in_PBEsol_eV_per_nm": -0.36, "part of the line that is screening by the other layers, in the continuum model, eV": -0.07}], "the_same_atoms_in_the_clean_stack": [{"atom": "Hf13", "place": "1.4 Å into the amorphous HfO₂ from interface 1", "bonds_angstrom": {"O88": 2.063, "O83": 2.075, "O118": 2.11, "O74": 2.165, "O216": 2.172, "O44": 2.215, "O66": 2.251}, "iao_charge": 1.6, "Hf 4f shift, eV": {"HSE06": 0.14, "r²SCAN": 0.15, "PBEsol": 0.14}, "parts_of_PBEsol's_shift_eV": {"initial_state": 0.07, "final_state": 0.07}}, {"atom": "Al131", "place": "0.1 Å into the amorphous Al₂O₃ from interface 1", "bonds_angstrom": {"O82": 1.728, "O88": 1.757, "O247": 1.783, "O228": 1.801}, "iao_charge": 1.29, "Al 2p shift, eV": {"HSE06": -0.44, "r²SCAN": -0.47, "PBEsol": -0.43}, "parts_of_PBEsol's_shift_eV": {"initial_state": -0.21, "final_state": -0.22}}, {"atom": "O116", "place": "2.6 Å into the amorphous Al₂O₃ from interface 1", "bonds_angstrom": {"Al140": 1.737, "Al152": 1.824, "Al123": 1.983}, "bond_angles_degrees": [91, 113, 155], "iao_charge": -0.91, "O 1s shift, eV": {"HSE06": -0.48, "r²SCAN": -0.49, "PBEsol": -0.45}, "parts_of_PBEsol's_shift_eV": {"initial_state": -0.51, "final_state": 0.06}}, {"atom": "O228", "place": "1.9 Å into the amorphous Al₂O₃ from interface 1", "bonds_angstrom": {"Al140": 1.747, "Al124": 1.793, "Al131": 1.801}, "bond_angles_degrees": [96, 129, 135], "iao_charge": -0.92, "O 1s shift, eV": {"HSE06": 0.18, "r²SCAN": 0.15, "PBEsol": 0.18}, "parts_of_PBEsol's_shift_eV": {"initial_state": -0.04, "final_state": 0.22}}], "with_the_defect": [{"charge": "+2", "net_spin_moment_mu_B": 0, "place": "0.1 Å into the amorphous Al₂O₃ from interface 1", "new_bonds_angstrom": {"Hf8–O90": 2.26, "Hf22–O103": 2.77, "O115–Al126": 2.17, "O116–Al131": 1.85, "Al131–O221": 2.08}, "broken_bonds_angstrom": {"Hf8–O82": 3.43, "O116–Al123": 2.43}, "atoms_with_a_hole": [{"atom": "Hf13", "which": "2.4 Å from the defect's centre", "place": "1.7 Å into the amorphous HfO₂ from interface 1", "bonds_angstrom": {"O216": 1.99, "O118": 2.031, "O83": 2.049, "O74": 2.099, "O66": 2.173, "O44": 2.22}, "iao_charge": 1.57, "Hf 4f shift, eV": {"HSE06": 0.51, "r²SCAN": 0.49, "PBEsol": 0.46}, "parts_of_PBEsol's_shift_eV": {"initial_state": 0.39, "final_state": 0.07}, "change_eV": {"HSE06": 0.37, "r²SCAN": 0.34, "PBEsol": 0.32}, "parts_of_PBEsol's_change_eV": {"initial_state": 0.32, "final_state": 0.0}}, {"atom": "Al131", "which": "3.2 Å from the defect's centre", "place": "0.8 Å into the amorphous Al₂O₃ from interface 1", "bonds_angstrom": {"O82": 1.709, "O247": 1.766, "O116": 1.847, "O228": 1.88, "O221": 2.083}, "iao_charge": 1.27, "Al 2p shift, eV": {"HSE06": -0.15, "r²SCAN": -0.17, "PBEsol": -0.19}, "parts_of_PBEsol's_shift_eV": {"initial_state": 0.02, "final_state": -0.21}, "change_eV": {"HSE06": 0.29, "r²SCAN": 0.29, "PBEsol": 0.23}, "parts_of_PBEsol's_change_eV": {"initial_state": 0.23, "final_state": 0.0}}, {"atom": "O116", "which": "4.6 Å from the defect's centre", "place": "2.5 Å into the amorphous Al₂O₃ from interface 1", "bonds_angstrom": {"Al140": 1.775, "Al131": 1.847, "Al152": 1.92}, "bond_angles_degrees": [94, 113, 116], "iao_charge": -0.88, "O 1s shift, eV": {"HSE06": 0.72, "r²SCAN": 0.68, "PBEsol": 0.66}, "parts_of_PBEsol's_shift_eV": {"initial_state": 0.65, "final_state": 0.01}, "change_eV": {"HSE06": 1.2, "r²SCAN": 1.17, "PBEsol": 1.11}, "parts_of_PBEsol's_change_eV": {"initial_state": 1.16, "final_state": -0.05}}, {"atom": "O228", "which": "2.5 Å from the defect's centre", "place": "2.0 Å into the amorphous Al₂O₃ from interface 1", "bonds_angstrom": {"Al124": 1.743, "Al140": 1.777, "Al131": 1.88}, "bond_angles_degrees": [92, 117, 146], "iao_charge": -0.9, "O 1s shift, eV": {"HSE06": 0.63, "r²SCAN": 0.6, "PBEsol": 0.59}, "parts_of_PBEsol's_shift_eV": {"initial_state": 0.41, "final_state": 0.18}, "change_eV": {"HSE06": 0.46, "r²SCAN": 0.45, "PBEsol": 0.41}, "parts_of_PBEsol's_change_eV": {"initial_state": 0.45, "final_state": -0.04}}], "near_atoms_angstrom": {"O232": [0.74, 1.55, 1.26], "Al124": [0.04, 0.11, 2.14], "O74": [1.87, -1.47, -0.03], "Hf13": [1.55, -0.37, -1.78], "O228": [-1.68, 0.11, 1.83], "O118": [0.19, 0.96, -2.51], "O220": [0.37, -1.6, 2.19], "O66": [2.29, 1.56, -1.11], "Al158": [2.46, 1.75, 0.63], "O244": [-1.76, -2.47, 0.59], "Al134": [-0.83, 2.86, 0.85], "O83": [0.68, -2.2, -2.11], "O82": [-3.11, -0.47, -0.49], "O247": [-2.33, 2.22, 0.09], "Al131": [-3.05, 0.74, 0.72], "Al132": [-0.16, -3.11, 1.25], "O238": [0.08, 3.38, -0.59], "O116": [-3.72, 1.24, 2.37]}, "PBEsol's initial-state changes of the near atoms' lines, with no hole, eV": {"O232 1s": 0.74, "Al124 2p": 0.23, "O74 1s": 0.57, "Hf13 4f": 0.32, "O228 1s": 0.45, "O118 1s": 0.47, "O220 1s": 0.57, "O66 1s": 0.44, "Al158 2p": 0.55, "O244 1s": -0.38, "Al134 2p": 0.36, "O83 1s": 0.28, "O82 1s": -0.65, "O247 1s": 0.28, "Al131 2p": 0.23, "Al132 2p": 0.18, "O238 1s": 0.26}}, {"charge": "0", "net_spin_moment_mu_B": 0, "place": "0.1 Å into the amorphous Al₂O₃ from interface 1", "new_bonds_angstrom": {"Hf13–Al131": 3.1}, "atoms_with_a_hole": [{"atom": "Hf13", "which": "2.1 Å from the defect's centre", "place": "1.4 Å into the amorphous HfO₂ from interface 1", "bonds_angstrom": {"O83": 2.071, "O118": 2.113, "O74": 2.131, "O216": 2.151, "O66": 2.227, "O44": 2.26, "Al131": 3.104}, "iao_charge": 1.45, "Hf 4f shift, eV": {"HSE06": -0.31, "r²SCAN": -0.29, "PBEsol": -0.17}, "parts_of_PBEsol's_shift_eV": {"initial_state": 0.12, "final_state": -0.29}, "change_eV": {"HSE06": -0.45, "r²SCAN": -0.44, "PBEsol": -0.31}, "parts_of_PBEsol's_change_eV": {"initial_state": 0.05, "final_state": -0.36}, "size_check_eV": -0.01}, {"atom": "Al131", "which": "1.4 Å from the defect's centre", "place": "at interface 1", "bonds_angstrom": {"O82": 1.781, "O247": 1.855, "O228": 1.888, "Hf13": 3.104}, "iao_charge": 0.71, "Al 2p shift, eV": {"HSE06": -1.39, "r²SCAN": -1.45, "PBEsol": -1.25}, "parts_of_PBEsol's_shift_eV": {"initial_state": -0.42, "final_state": -0.83}, "change_eV": {"HSE06": -0.95, "r²SCAN": -0.99, "PBEsol": -0.83}, "parts_of_PBEsol's_change_eV": {"initial_state": -0.2, "final_state": -0.63}, "size_check_eV": -0.02}, {"atom": "O116", "which": "4.7 Å from the defect's centre", "place": "2.5 Å into the amorphous Al₂O₃ from interface 1", "bonds_angstrom": {"Al140": 1.736, "Al152": 1.817, "Al123": 2.007}, "bond_angles_degrees": [91, 113, 155], "iao_charge": -0.91, "O 1s shift, eV": {"HSE06": -0.49, "r²SCAN": -0.51, "PBEsol": -0.48}, "parts_of_PBEsol's_shift_eV": {"initial_state": -0.5, "final_state": 0.02}, "change_eV": {"HSE06": -0.01, "r²SCAN": -0.02, "PBEsol": -0.03}, "parts_of_PBEsol's_change_eV": {"initial_state": 0.01, "final_state": -0.04}, "size_check_eV": -0.01}, {"atom": "O228", "which": "2.3 Å from the defect's centre", "place": "1.9 Å into the amorphous Al₂O₃ from interface 1", "bonds_angstrom": {"Al124": 1.763, "Al140": 1.763, "Al131": 1.888}, "bond_angles_degrees": [96, 123, 141], "iao_charge": -0.92, "O 1s shift, eV": {"HSE06": -0.2, "r²SCAN": -0.22, "PBEsol": -0.18}, "parts_of_PBEsol's_shift_eV": {"initial_state": -0.06, "final_state": -0.12}, "change_eV": {"HSE06": -0.38, "r²SCAN": -0.37, "PBEsol": -0.36}, "parts_of_PBEsol's_change_eV": {"initial_state": -0.02, "final_state": -0.34}, "size_check_eV": -0.01}], "near_atoms_angstrom": {"Al131": [-1.4, 0.22, -0.14], "Hf13": [1.3, -0.38, -1.55], "Al124": [0.16, 0.11, 2.07], "O228": [-1.56, 0.16, 1.74], "O232": [0.83, 1.78, 1.48], "O74": [1.87, -1.67, 0.05], "O118": [0.1, 1.06, -2.52], "O247": [-1.99, 1.98, -0.06], "O220": [0.4, -1.63, 2.26], "O66": [2.2, 1.59, -1.02], "O82": [-2.6, -0.45, -1.28], "O244": [-1.76, -2.37, 0.64], "Al134": [-0.74, 2.85, 0.94], "O83": [0.63, -2.28, -2.05], "Al158": [2.5, 1.8, 0.71], "Al132": [-0.11, -3.09, 1.27], "O238": [0.18, 3.46, -0.5], "O116": [-3.83, 1.46, 2.4]}, "PBEsol's initial-state changes of the near atoms' lines, with no hole, eV": {"Al131 2p": -0.2, "Hf13 4f": 0.05, "Al124 2p": 0.0, "O228 1s": -0.02, "O232 1s": 0.19, "O74 1s": 0.15, "O118 1s": 0.13, "O247 1s": -0.06, "O220 1s": 0.16, "O66 1s": 0.05, "O82 1s": -0.09, "O244 1s": 0.0, "Al134 2p": 0.04, "O83 1s": 0.08, "Al158 2p": -0.05, "Al132 2p": 0.08, "O238 1s": 0.0}}], "agreement_of_the_functionals_on_the_changes": {"margin": 0.1, "all methods": {"on_each_atom's_sign": {"agree": 7, "disagree": 0, "too_close_to_tell": 1}, "on_each_pair's_order": {"agree": 25, "disagree": 0, "too_close_to_tell": 3}}, "r²SCAN against HSE06": {"on_each_atom's_sign": {"agree": 7, "disagree": 0, "too_close_to_tell": 1}, "on_each_pair's_order": {"agree": 25, "disagree": 0, "too_close_to_tell": 3}, "mean_difference": -0.0125, "mean_absolute_difference_as_percent_of_the_mean_size": 3.4, "mean_absolute_difference_in_changes_between_atoms_as_percent_of_their_mean_size": 2.9}, "PBEsol against HSE06": {"on_each_atom's_sign": {"agree": 7, "disagree": 0, "too_close_to_tell": 1}, "on_each_pair's_order": {"agree": 25, "disagree": 0, "too_close_to_tell": 3}, "mean_difference": 0.00125, "mean_absolute_difference_as_percent_of_the_mean_size": 13.4, "mean_absolute_difference_in_changes_between_atoms_as_percent_of_their_mean_size": 12.4}}, "median minutes for one hole on 32 CPUs, with each functional starting from the last one's orbitals": {"PBEsol": 5.1, "r²SCAN": 4.8, "HSE06": 30.9}, "run_times": ["single points of the ground state in VASP, in PBEsol, then r²SCAN, then HSE06, 3 runs (249 to 250 atoms): 2,597 to 3,990 s each on 32 vCPUs (AMD EPYC, Intel Xeon).", "single points with a core hole in VASP, in PBEsol, then r²SCAN, then HSE06, 24 runs (249 to 250 atoms): 1,555 to 3,916 s each on 32 vCPUs (AMD EPYC, Intel Xeon)."]}